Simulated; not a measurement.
{"series": "A molecule breaks one of a surface atom's bonds (the etchant: HCl; the proton's relay: none; the surface: amorphous Si₃N₄ with 4.3 NH₂ and 4.3 NH per nm²; the site: 1; the atom's end groups at first: F; the kind of bond: one to the solid; the earlier steps' gas: HF)", "what_changes": "the number of earlier steps on that atom", "about": "These values are gathered from the members' own records, and the series may have further members that aren't given here. A pair of members is compared in the methods that have both. The methods disagree on it if two put it in opposite orders, each by more than any stated margin, and it's otherwise too close to tell if one is within that margin. Signs are counted likewise. A percentage is null where the mean size is within the margin. Agreement between methods doesn't show that they're right.", "quantities": [{"quantity": "the barrier from the lowest earlier minimum on the surface to the saddle, in eV", "methods_and_checks": ["Plane-wave PAW DFT on slabs in VASP 6.6.1, with no zero-point terms. A learned potential proposed the structures, r²SCAN+rVV10 converged them, and any other method is a single point on those. Where 17 saddles from the same search were set against experiments, mostly for small molecules on silicon and metals, r²SCAN+rVV10's energy from the gas was off by 0.38 eV on average (70% of their mean size), and too low in 16. Against seven measured activation energies of eliminations from silanes, halodisilanes and germanes in the gas, r²SCAN+rVV10 with zero-point terms was off by 0.18 eV on average (8%), and missed our mark on the changes between like reactions (0.28 eV off, or about 100% of their mean size). On those molecules ωB97M-V (7%) and CCSD(T) (5%) met our marks. The highest step of one atom's removal didn't predict the measured activation energies of eight whole etches of Si and SiO₂, and missed our mark. Three of those, all by halogens or their atoms, had a stage for which no path to a stable product was found, and the other five were off by 0.8 eV on average (about 80%). These checks, and any counts of repeated searches, are from calculations in our DFT code, another code. The quickest 26 of 28 steps that were searched afresh in both codes had the same sort of outcome, though in one a search found only a part of the path. Their r²SCAN+rVV10 barriers and other energies differed by a mean 0.018 eV (under 2%), and by at most 0.05 eV but for two reaction energies (0.13 and 0.28 eV), whose searches probably found different products. The other 2 weren't compared. RPBE has no dispersion term, so can put a state that dispersion binds, as it does a large adsorbed molecule, far too high. The methods' agreement is therefore also counted without it."], "members": [{"member": "0, (*N)₃SiF, bond to *N (a back bond)", "note": "Its own record lists a doubt. In its adsorbed complex a proton is shared or has passed to a base.", "r²SCAN+rVV10": 1.65, "HSE06-D3(BJ)": 1.69, "rev-vdW-DF2": 1.53, "RPBE": 1.41}, {"member": "1, (*N)₂SiF₂, bond to *N (a back bond)", "note": "Only a later part of the step has a saddle. In its adsorbed complex a proton is shared or has passed to a base."}, {"member": "2, (*N)SiF₃, bond to *N (a back bond)", "note": "Its own record lists a doubt. In its adsorbed complex a proton is shared or has passed to a base.", "r²SCAN+rVV10": 1.42, "HSE06-D3(BJ)": 1.48, "rev-vdW-DF2": 1.39, "RPBE": 1.41}], "agreement": {"margin": 0.03, "all methods but RPBE": {"on_each_member's_sign": {"agree": 2, "disagree": 0}, "on_each_pair's_order": {"agree": 1, "disagree": 0}}, "all methods": {"on_each_member's_sign": {"agree": 2, "disagree": 0}, "on_each_pair's_order": {"agree": 0, "disagree": 0, "too_close_to_tell": 1}}, "HSE06-D3(BJ) against r²SCAN+rVV10": {"on_each_member's_sign": {"agree": 2, "disagree": 0}, "on_each_pair's_order": {"agree": 1, "disagree": 0}, "mean_difference": 0.05, "mean_absolute_difference_as_percent_of_the_mean_size": 3.3, "mean_absolute_difference_in_changes_between_members_as_percent_of_their_mean_size": 8.7}, "rev-vdW-DF2 against r²SCAN+rVV10": {"on_each_member's_sign": {"agree": 2, "disagree": 0}, "on_each_pair's_order": {"agree": 1, "disagree": 0}, "mean_difference": -0.075, "mean_absolute_difference_as_percent_of_the_mean_size": 4.9, "mean_absolute_difference_in_changes_between_members_as_percent_of_their_mean_size": 39.1}, "RPBE against r²SCAN+rVV10": {"on_each_member's_sign": {"agree": 2, "disagree": 0}, "on_each_pair's_order": {"agree": 0, "disagree": 0, "too_close_to_tell": 1}, "mean_difference": -0.125, "mean_absolute_difference_as_percent_of_the_mean_size": 8.1, "mean_absolute_difference_in_changes_between_members_as_percent_of_their_mean_size": 100.0}}}, {"quantity": "the largest rise on the whole way from the reactants to the products, any desorption included, in eV", "methods_and_checks": ["Plane-wave PAW DFT on slabs in VASP 6.6.1, with no zero-point terms. A learned potential proposed the structures, r²SCAN+rVV10 converged them, and any other method is a single point on those. Where 17 saddles from the same search were set against experiments, mostly for small molecules on silicon and metals, r²SCAN+rVV10's energy from the gas was off by 0.38 eV on average (70% of their mean size), and too low in 16. Against seven measured activation energies of eliminations from silanes, halodisilanes and germanes in the gas, r²SCAN+rVV10 with zero-point terms was off by 0.18 eV on average (8%), and missed our mark on the changes between like reactions (0.28 eV off, or about 100% of their mean size). On those molecules ωB97M-V (7%) and CCSD(T) (5%) met our marks. The highest step of one atom's removal didn't predict the measured activation energies of eight whole etches of Si and SiO₂, and missed our mark. Three of those, all by halogens or their atoms, had a stage for which no path to a stable product was found, and the other five were off by 0.8 eV on average (about 80%). These checks, and any counts of repeated searches, are from calculations in our DFT code, another code. The quickest 26 of 28 steps that were searched afresh in both codes had the same sort of outcome, though in one a search found only a part of the path. Their r²SCAN+rVV10 barriers and other energies differed by a mean 0.018 eV (under 2%), and by at most 0.05 eV but for two reaction energies (0.13 and 0.28 eV), whose searches probably found different products. The other 2 weren't compared. RPBE has no dispersion term, so can put a state that dispersion binds, as it does a large adsorbed molecule, far too high. The methods' agreement is therefore also counted without it."], "members": [{"member": "0, (*N)₃SiF, bond to *N (a back bond)", "note": "Its own record lists a doubt. In its adsorbed complex a proton is shared or has passed to a base.", "r²SCAN+rVV10": 1.65, "HSE06-D3(BJ)": 1.69, "rev-vdW-DF2": 1.53, "RPBE": 1.41}, {"member": "1, (*N)₂SiF₂, bond to *N (a back bond)", "note": "Only a later part of the step has a saddle. In its adsorbed complex a proton is shared or has passed to a base."}, {"member": "2, (*N)SiF₃, bond to *N (a back bond)", "note": "Its own record lists a doubt. In its adsorbed complex a proton is shared or has passed to a base.", "r²SCAN+rVV10": 1.51, "HSE06-D3(BJ)": 1.62, "rev-vdW-DF2": 1.41, "RPBE": 1.41}], "agreement": {"margin": 0.03, "all methods but RPBE": {"on_each_member's_sign": {"agree": 2, "disagree": 0}, "on_each_pair's_order": {"agree": 1, "disagree": 0}}, "all methods": {"on_each_member's_sign": {"agree": 2, "disagree": 0}, "on_each_pair's_order": {"agree": 0, "disagree": 0, "too_close_to_tell": 1}}, "HSE06-D3(BJ) against r²SCAN+rVV10": {"on_each_member's_sign": {"agree": 2, "disagree": 0}, "on_each_pair's_order": {"agree": 1, "disagree": 0}, "mean_difference": 0.075, "mean_absolute_difference_as_percent_of_the_mean_size": 4.7, "mean_absolute_difference_in_changes_between_members_as_percent_of_their_mean_size": 50.0}, "rev-vdW-DF2 against r²SCAN+rVV10": {"on_each_member's_sign": {"agree": 2, "disagree": 0}, "on_each_pair's_order": {"agree": 1, "disagree": 0}, "mean_difference": -0.11, "mean_absolute_difference_as_percent_of_the_mean_size": 7.0, "mean_absolute_difference_in_changes_between_members_as_percent_of_their_mean_size": 14.3}, "RPBE against r²SCAN+rVV10": {"on_each_member's_sign": {"agree": 2, "disagree": 0}, "on_each_pair's_order": {"agree": 0, "disagree": 0, "too_close_to_tell": 1}, "mean_difference": -0.17, "mean_absolute_difference_as_percent_of_the_mean_size": 10.8, "mean_absolute_difference_in_changes_between_members_as_percent_of_their_mean_size": 100.0}}}, {"quantity": "the saddle's energy from the gas, in eV", "methods_and_checks": ["Plane-wave PAW DFT on slabs in VASP 6.6.1, with no zero-point terms. A learned potential proposed the structures, r²SCAN+rVV10 converged them, and any other method is a single point on those. Where 17 saddles from the same search were set against experiments, mostly for small molecules on silicon and metals, r²SCAN+rVV10's energy from the gas was off by 0.38 eV on average (70% of their mean size), and too low in 16. Against seven measured activation energies of eliminations from silanes, halodisilanes and germanes in the gas, r²SCAN+rVV10 with zero-point terms was off by 0.18 eV on average (8%), and missed our mark on the changes between like reactions (0.28 eV off, or about 100% of their mean size). On those molecules ωB97M-V (7%) and CCSD(T) (5%) met our marks. The highest step of one atom's removal didn't predict the measured activation energies of eight whole etches of Si and SiO₂, and missed our mark. Three of those, all by halogens or their atoms, had a stage for which no path to a stable product was found, and the other five were off by 0.8 eV on average (about 80%). These checks, and any counts of repeated searches, are from calculations in our DFT code, another code. The quickest 26 of 28 steps that were searched afresh in both codes had the same sort of outcome, though in one a search found only a part of the path. Their r²SCAN+rVV10 barriers and other energies differed by a mean 0.018 eV (under 2%), and by at most 0.05 eV but for two reaction energies (0.13 and 0.28 eV), whose searches probably found different products. The other 2 weren't compared. RPBE has no dispersion term, so can put a state that dispersion binds, as it does a large adsorbed molecule, far too high. The methods' agreement is therefore also counted without it."], "members": [{"member": "0, (*N)₃SiF, bond to *N (a back bond)", "note": "Its own record lists a doubt. In its adsorbed complex a proton is shared or has passed to a base.", "r²SCAN+rVV10": 0.53, "HSE06-D3(BJ)": 0.55, "rev-vdW-DF2": 0.49, "RPBE": 0.97}, {"member": "1, (*N)₂SiF₂, bond to *N (a back bond)", "note": "Only a later part of the step has a saddle. In its adsorbed complex a proton is shared or has passed to a base."}, {"member": "2, (*N)SiF₃, bond to *N (a back bond)", "note": "Its own record lists a doubt. In its adsorbed complex a proton is shared or has passed to a base.", "r²SCAN+rVV10": 0.33, "HSE06-D3(BJ)": 0.38, "rev-vdW-DF2": 0.36, "RPBE": 0.87}], "agreement": {"margin": 0.03, "all methods but RPBE": {"on_each_member's_sign": {"agree": 2, "disagree": 0}, "on_each_pair's_order": {"agree": 1, "disagree": 0}}, "all methods": {"on_each_member's_sign": {"agree": 2, "disagree": 0}, "on_each_pair's_order": {"agree": 1, "disagree": 0}}, "HSE06-D3(BJ) against r²SCAN+rVV10": {"on_each_member's_sign": {"agree": 2, "disagree": 0}, "on_each_pair's_order": {"agree": 1, "disagree": 0}, "mean_difference": 0.035, "mean_absolute_difference_as_percent_of_the_mean_size": 8.1, "mean_absolute_difference_in_changes_between_members_as_percent_of_their_mean_size": 15.0}, "rev-vdW-DF2 against r²SCAN+rVV10": {"on_each_member's_sign": {"agree": 2, "disagree": 0}, "on_each_pair's_order": {"agree": 1, "disagree": 0}, "mean_difference": -0.005, "mean_absolute_difference_as_percent_of_the_mean_size": 8.1, "mean_absolute_difference_in_changes_between_members_as_percent_of_their_mean_size": 35.0}, "RPBE against r²SCAN+rVV10": {"on_each_member's_sign": {"agree": 2, "disagree": 0}, "on_each_pair's_order": {"agree": 1, "disagree": 0}, "mean_difference": 0.49, "mean_absolute_difference_as_percent_of_the_mean_size": 114.0, "mean_absolute_difference_in_changes_between_members_as_percent_of_their_mean_size": 50.0}}}, {"quantity": "the adsorption energy, in eV", "methods_and_checks": ["Plane-wave PAW DFT on slabs in VASP 6.6.1, with no zero-point terms. A learned potential proposed the structures, r²SCAN+rVV10 converged them, and any other method is a single point on those. Where 17 saddles from the same search were set against experiments, mostly for small molecules on silicon and metals, r²SCAN+rVV10's energy from the gas was off by 0.38 eV on average (70% of their mean size), and too low in 16. Against seven measured activation energies of eliminations from silanes, halodisilanes and germanes in the gas, r²SCAN+rVV10 with zero-point terms was off by 0.18 eV on average (8%), and missed our mark on the changes between like reactions (0.28 eV off, or about 100% of their mean size). On those molecules ωB97M-V (7%) and CCSD(T) (5%) met our marks. The highest step of one atom's removal didn't predict the measured activation energies of eight whole etches of Si and SiO₂, and missed our mark. Three of those, all by halogens or their atoms, had a stage for which no path to a stable product was found, and the other five were off by 0.8 eV on average (about 80%). These checks, and any counts of repeated searches, are from calculations in our DFT code, another code. The quickest 26 of 28 steps that were searched afresh in both codes had the same sort of outcome, though in one a search found only a part of the path. Their r²SCAN+rVV10 barriers and other energies differed by a mean 0.018 eV (under 2%), and by at most 0.05 eV but for two reaction energies (0.13 and 0.28 eV), whose searches probably found different products. The other 2 weren't compared. RPBE has no dispersion term, so can put a state that dispersion binds, as it does a large adsorbed molecule, far too high. The methods' agreement is therefore also counted without it."], "members": [{"member": "0, (*N)₃SiF, bond to *N (a back bond)", "note": "Its own record lists a doubt. In its adsorbed complex a proton is shared or has passed to a base.", "r²SCAN+rVV10": -1.13, "HSE06-D3(BJ)": -1.14, "rev-vdW-DF2": -1.04, "RPBE": -0.44}, {"member": "1, (*N)₂SiF₂, bond to *N (a back bond)", "note": "Its own record lists a doubt. Its path starts with one bond already parted, for which no saddle was located. In its adsorbed complex a proton is shared or has passed to a base.", "r²SCAN+rVV10": -0.99, "HSE06-D3(BJ)": -1.01, "rev-vdW-DF2": -0.95, "RPBE": -0.39}, {"member": "2, (*N)SiF₃, bond to *N (a back bond)", "note": "Its own record lists a doubt. In its adsorbed complex a proton is shared or has passed to a base.", "r²SCAN+rVV10": -1.09, "HSE06-D3(BJ)": -1.1, "rev-vdW-DF2": -1.02, "RPBE": -0.53}], "agreement": {"margin": 0.03, "all methods but RPBE": {"on_each_member's_sign": {"agree": 3, "disagree": 0}, "on_each_pair's_order": {"agree": 2, "disagree": 0, "too_close_to_tell": 1}}, "all methods": {"on_each_member's_sign": {"agree": 3, "disagree": 0}, "on_each_pair's_order": {"agree": 2, "disagree": 1}}, "HSE06-D3(BJ) against r²SCAN+rVV10": {"on_each_member's_sign": {"agree": 3, "disagree": 0}, "on_each_pair's_order": {"agree": 3, "disagree": 0}, "mean_difference": -0.0133, "mean_absolute_difference_as_percent_of_the_mean_size": 1.2, "mean_absolute_difference_in_changes_between_members_as_percent_of_their_mean_size": 7.1}, "rev-vdW-DF2 against r²SCAN+rVV10": {"on_each_member's_sign": {"agree": 3, "disagree": 0}, "on_each_pair's_order": {"agree": 2, "disagree": 0, "too_close_to_tell": 1}, "mean_difference": 0.0667, "mean_absolute_difference_as_percent_of_the_mean_size": 6.2, "mean_absolute_difference_in_changes_between_members_as_percent_of_their_mean_size": 35.7}, "RPBE against r²SCAN+rVV10": {"on_each_member's_sign": {"agree": 3, "disagree": 0}, "on_each_pair's_order": {"agree": 2, "disagree": 1}, "mean_difference": 0.617, "mean_absolute_difference_as_percent_of_the_mean_size": 57.6, "mean_absolute_difference_in_changes_between_members_as_percent_of_their_mean_size": 92.9}}}, {"quantity": "the reaction energy, in eV", "methods_and_checks": ["Plane-wave PAW DFT on slabs in VASP 6.6.1, with no zero-point terms. A learned potential proposed the structures, r²SCAN+rVV10 converged them, and any other method is a single point on those. Where 17 saddles from the same search were set against experiments, mostly for small molecules on silicon and metals, r²SCAN+rVV10's energy from the gas was off by 0.38 eV on average (70% of their mean size), and too low in 16. Against seven measured activation energies of eliminations from silanes, halodisilanes and germanes in the gas, r²SCAN+rVV10 with zero-point terms was off by 0.18 eV on average (8%), and missed our mark on the changes between like reactions (0.28 eV off, or about 100% of their mean size). On those molecules ωB97M-V (7%) and CCSD(T) (5%) met our marks. The highest step of one atom's removal didn't predict the measured activation energies of eight whole etches of Si and SiO₂, and missed our mark. Three of those, all by halogens or their atoms, had a stage for which no path to a stable product was found, and the other five were off by 0.8 eV on average (about 80%). These checks, and any counts of repeated searches, are from calculations in our DFT code, another code. The quickest 26 of 28 steps that were searched afresh in both codes had the same sort of outcome, though in one a search found only a part of the path. Their r²SCAN+rVV10 barriers and other energies differed by a mean 0.018 eV (under 2%), and by at most 0.05 eV but for two reaction energies (0.13 and 0.28 eV), whose searches probably found different products. The other 2 weren't compared. RPBE has no dispersion term, so can put a state that dispersion binds, as it does a large adsorbed molecule, far too high. The methods' agreement is therefore also counted without it."], "members": [{"member": "0, (*N)₃SiF, bond to *N (a back bond)", "note": "Its own record lists a doubt. In its adsorbed complex a proton is shared or has passed to a base. It's to the lowest product found, which is at another bond or site than the path.", "r²SCAN+rVV10": -1.42, "HSE06-D3(BJ)": -1.4, "rev-vdW-DF2": -1.26, "RPBE": -0.83}, {"member": "1, (*N)₂SiF₂, bond to *N (a back bond)", "note": "Its own record lists a doubt. In its adsorbed complex a proton is shared or has passed to a base. It's to the lowest product found, which is at another bond or site than the path. The path's own is -0.38 eV in r²SCAN+rVV10.", "r²SCAN+rVV10": -0.95, "HSE06-D3(BJ)": -0.97, "rev-vdW-DF2": -0.86, "RPBE": -0.69}, {"member": "2, (*N)SiF₃, bond to *N (a back bond)", "note": "Its own record lists a doubt. In its adsorbed complex a proton is shared or has passed to a base.", "r²SCAN+rVV10": 0.41, "HSE06-D3(BJ)": 0.51, "rev-vdW-DF2": 0.38, "RPBE": -0.04}], "agreement": {"margin": 0.03, "all methods but RPBE": {"on_each_member's_sign": {"agree": 3, "disagree": 0}, "on_each_pair's_order": {"agree": 3, "disagree": 0}}, "all methods": {"on_each_member's_sign": {"agree": 2, "disagree": 1}, "on_each_pair's_order": {"agree": 3, "disagree": 0}}, "HSE06-D3(BJ) against r²SCAN+rVV10": {"on_each_member's_sign": {"agree": 3, "disagree": 0}, "on_each_pair's_order": {"agree": 3, "disagree": 0}, "mean_difference": 0.0333, "mean_absolute_difference_as_percent_of_the_mean_size": 5.0, "mean_absolute_difference_in_changes_between_members_as_percent_of_their_mean_size": 6.6}, "rev-vdW-DF2 against r²SCAN+rVV10": {"on_each_member's_sign": {"agree": 3, "disagree": 0}, "on_each_pair's_order": {"agree": 3, "disagree": 0}, "mean_difference": 0.0733, "mean_absolute_difference_as_percent_of_the_mean_size": 10.1, "mean_absolute_difference_in_changes_between_members_as_percent_of_their_mean_size": 10.4}, "RPBE against r²SCAN+rVV10": {"on_each_member's_sign": {"agree": 2, "disagree": 1}, "on_each_pair's_order": {"agree": 3, "disagree": 0}, "mean_difference": 0.133, "mean_absolute_difference_as_percent_of_the_mean_size": 46.8, "mean_absolute_difference_in_changes_between_members_as_percent_of_their_mean_size": 56.8}}}]}